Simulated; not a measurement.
{"formula": "Li2CoSiO4", "space_group": "Pna2_1", "property": "relaxed structure and formation energy", "method": {"name": "r²SCAN+U (U = 2.3 eV on Co)", "program": "dft", "known_error": "On oxides and halides with a U in our tests, it missed measured formation enthalpies by 0.03 eV per atom and volumes by 1% on average. Its competing phases and elements may have used any of our builds. Put on one zero, their energies agreed within 0.13 meV per atom in nine of ten, but about one magnetic run in fifty ended in another state."}, "notes": ["A learned potential took the relaxation's first steps, and DFT finished it. No distortion of lower symmetry was looked for, except any that an order of spins or orbitals brings, so the crystal may be unstable against one.", "The hull is built from a list of measured and predicted phases of these elements, in the same method. Most of those were relaxed by a learned potential and then loosely by DFT, which in a few left the potential's cell as it was.", "The energies of the metals with a U, and of O₂, F₂ and Cl₂, each have a shift that is fitted to measured formation enthalpies.", "A label such as Li1 counts that element's sites, in the structure's order.", "The formation energy is relative to bcc Li, Co's fitted energy, diamond Si and O₂'s fitted energy.", "The relaxed crystal is itself among the listed phases, one from the Materials Project.", "Its gap is called direct or indirect in the zone of the magnetic cell, which is twice as large as the crystal's primitive cell and folds its bands.", "In our tests on oxides, the gap in r²SCAN with a U missed measured ones by 0.5 eV on average, and was about as often too wide as too narrow.", "r²SCAN+U can choose the wrong magnetic order, or give one to a crystal that really has none."], "caution": "Some of these results are doubtful; see the notes after them.", "structure": {"cell": {"a": 10.677, "b": 6.233, "c": 4.934}, "sites": [["Li", "4a", 0.0784, 0.243, 0], ["Li", "4a", 0.1621, 1.0006, 0.4997], ["Co", "4a", 0.1648, 0.4937, 0.4971], ["Si", "4a", 0.0861, 0.7502, 0.9927], ["O", "4a", 0.0588, 0.2469, 0.601], ["O", "4a", 0.0889, 0.7503, 0.6612], ["O", "4a", 0.1584, 0.5318, 0.0952], ["O", "4a", 0.1576, 0.9656, 0.1036]], "relaxed_in": "r²SCAN+U (U = 2.3 eV on Co)", "before_relaxation": {"source": "a calculated one from the Materials Project", "space_group": "Pna2_1", "cell": {"a": 10.789, "b": 6.318, "c": 5.014}, "sites": [["Li", "4a", 0.0779, 0.2426, 0], ["Li", "4a", 0.1621, 0.9982, 0.4993], ["Co", "4a", 0.1643, 0.4915, 0.4964], ["Si", "4a", 0.0869, 0.7478, 0.9929], ["O", "4a", 0.0583, 0.2465, 0.5992], ["O", "4a", 0.0903, 0.7459, 0.6631], ["O", "4a", 0.1585, 0.5308, 0.099], ["O", "4a", 0.1586, 0.9634, 0.1011]]}}, "values": {"formation_energy_eV_per_atom": -2.447, "energy_above_hull_meV_per_atom": 0, "band_gap_eV": 4.04, "gap_is_direct": false, "least_direct_gap_eV": 4.06, "density_g_per_cm3": 3.34, "volume_Å3_per_atom": 10.26, "magnetic_order": "antiferromagnetic", "kind_of_order_is_decided_in_this_method": true, "net_moment_μB_per_formula_unit": 0.0, "dimensions_of_bonding": 3, "is_polar": true, "nearest_neighbours_Å": {"Si–O": 1.64, "Li–O": 1.92, "Co–O": 1.97}, "neighbours": {"Li1": "4 O at 1.96 to 2.05 Å [LiO₄ tetrahedron, angles 105 to 122°]", "Li2": "4 O at 1.92 to 1.98 Å [LiO₄ tetrahedron, angles 106 to 114°]", "Co": "4 O (1 at 1.97, 2 at 1.98 and 1 at 2.00 Å) [CoO₄ tetrahedron, angles 107 to 114°]", "Si": "4 O at 1.64 Å [SiO₄ tetrahedron]", "O1, O2, O3 and O4": "1 Si at 1.64 Å, 2 Li at 1.92 to 2.05 Å and 1 Co at 1.97 to 2.00 Å"}, "shortest_distances_of_other_pairs_Å": {"Li–Li": 2.98, "Li–Si": 3.0, "Co–Si": 3.04, "Li–Co": 3.05}, "lowest_mixture_of_other_formulas": [{"formula": "Li2SiO3", "space_group": "Cmc2_1", "share_of_atoms": 0.75, "formation_energy_eV_per_atom": -2.808, "structure_is_from": "the Materials Project"}, {"formula": "CoO", "space_group": "P6_3mc", "share_of_atoms": 0.25, "formation_energy_eV_per_atom": -1.233, "structure_is_from": "the Materials Project"}], "energy_above_that_mixture_meV_per_atom": -33}, "notes_on_the_results": {"notes": ["Through its 4 O, each Li shares corners with 4 Li (Li–O–Li 100 to 105°), 4 Co and 4 Si. Through its 4 O, Co shares corners with 8 Li and 4 Si. Through its 4 O, Si shares corners with 8 Li and 4 Co.", "The CoO in the mixture lies 4 meV per atom below its usual form, which is in space group Fm-3m (COD 1533087).", "Another structure of this formula, one from the Materials Project in space group Pc, lies 1 meV per atom above the crystal, which counts as a tie, and has nearly the same volume.", "Occupations of the d shells' natural orbitals, out of 1 for each spin, with U = 2.3 eV on Co: Co, majority 1.00 × 2, 0.99 × 3 and minority 1.00 × 2, 0.10 × 2, 0.09.", "The electrons with a U may settle in several states, and this is the lowest that a search found in this cell."]}, "run_times": {"relaxation_and_ground_state": ["The learned potential PET-OMat, first guess at the structure, which DFT may not use (32 atoms): 9 s on 4 vCPUs (AMD EPYC).", "r²SCAN+U single point, 13 runs (spin-polarised): from 14 s (32 atoms, 36 k-points) to 28 s (64 atoms, 16 k-points, light settings) on 16 vCPUs (AMD EPYC), summing to 4.6 min.", "r²SCAN+U single point, 6 runs (32 atoms): from 33 s (36 k-points, light settings) to 2.5 min (120 k-points, spin-polarised) on 4 vCPUs, summing to 5.7 min.", "r²SCAN+U single point, 2 runs (64 atoms, spin-polarised): 4 s (12 k-points, light settings) and 5 s (60 k-points) on one H100 GPU.", "r²SCAN+U search for the lowest filling of the orbitals (32 atoms, 8 k-points, spin-polarised, light settings): 1.8 min on 4 vCPUs (Intel Xeon Platinum 8488C).", "r²SCAN+U search for the lowest filling of the orbitals (64 atoms, 4 k-points, spin-polarised, light settings): 3 s on one H100 GPU.", "r²SCAN+U relaxation (32 atoms, 36 k-points, spin-polarised, 5 steps): 5 s on one H100 GPU.", "r²SCAN+U single point with band energies (64 atoms, 60 k-points, bands at 68 k-points, spin-polarised): 3.1 min on 16 vCPUs (AMD EPYC).", "r²SCAN+U single point with band energies, 2 runs (64 atoms, 60 k-points, spin-polarised): 5 s (bands at 22 k-points) and 6 s (bands at 10 k-points) on one H100 GPU.", "Together these used 2.6 vCPU-hours and 28 s of an H100."]}}